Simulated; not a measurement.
{"formula": "Na8GeAs4", "space_group": "Fd-3m", "property": "point defect", "of": {"defect": "O on As's site"}, "method": {"name": "HSE06 supercell at one k-point, with the atoms held where r²SCAN left them after a search in PBEsol, and corrected for its size", "program": "VASP 6.6.1, with our DFT code for the band gap and the permittivities, and pydefect 0.10.1 for the correction"}, "notes": ["Charges from +1 to −1 were calculated, in a supercell of 52 atoms whose images lie 9.7 Å apart. There, at one mean-value k-point, away from Γ, VASP relaxed twelve defect structures with PBEsol, and then, with r²SCAN, the best at each charge that the defect held. A relaxation stops, often at its first step in the second functional, once it is predicted to gain under 4 meV more in the first or 8 meV in the second, and that gain is counted. One that runs out of steps may have up to 50 meV left. The size correction (after Kumagai and Oba) uses a static permittivity of 10.3, from our DFT code's perturbation theory with r²SCAN. That functional gives this crystal a direct gap of only 0.44 eV, so the permittivity is a rough one, from a coarse k-mesh that avoids the points of high symmetry.", "Only the nearest neighbours are listed, so longer bonds may be left out.", "A shallow level's depth isn't the hybrid's own, since the model takes its mass and permittivity from the study in r²SCAN."], "caution": "The crystal's structure or ground state is in some doubt; see the notes after the results.", "values": {"host_band_gap_eV": 0.71, "stable_charges": [1, 0], "transition_levels": [{"charges": "+1/0", "above_valence_band_eV": 0.68, "below_conduction_band_eV": 0.02, "kind": "shallow donor"}]}, "structure": {"origin_choice": 2, "cell": {"a": 13.732}, "sites": [["Na", "16c", 0, 0, 0], ["Na", "48f", 0.3986, 0.125, 0.125], ["Ge", "8a", 0.125, 0.125, 0.125], ["As", "32e", 0.2304, 0.2304, 0.2304]], "relaxed_in": "r²SCAN", "starting_structure": "a guess, made by putting other elements into another crystal's structure, and relaxing or resizing it with learned potentials"}, "ground_state": {"method": "r²SCAN", "program": "our DFT code", "energy_above_hull_meV_per_atom": 0, "magnetic_order": "none"}, "notes_on_the_results": {"notes": ["VASP then ran HSE06 on two of the defect's structures and on the perfect cell, with the atoms held. Those are the states that were stable in r²SCAN or might become so, and the hybrid hasn't tested any other charge. The valence-band top is the perfect cell's highest level, moved by r²SCAN's step from its k-point to the true top, and the gap of 0.7 eV is HSE06's by our DFT code.", "As the Fermi level rises through the gap, the defect's charge goes from +1 to 0. (+1/0) is shallow: no deeper state of its electron was found, and a hydrogen-like model with a calculated band mass of 0.16 free-electron masses binds it by roughly 0.021 eV. No negative state was found to be stable in the gap.", "Counting from the valence-band top, the study from r²SCAN's energies, in the same gap, has (+1/0) shallow, about 0.021 eV from the conduction-band bottom by a hydrogen-like model.", "At a charge of +1, it has 1 Ge at 1.85 Å and 4 Na at 2.39 to 2.72 Å, where As had 1 Ge at 2.51 Å and 9 Na at 3.03 to 3.19 Å (of which 5 Na are now 3.41 to 4.22 Å away), and lies 1.1 Å off the site.", "The remaining notes are on the crystal's structure and ground state.", "In r²SCAN, a gap as narrow as this crystal's is often half the real one, or less."], "on_the_method": {"known_error": "Twenty donors' levels were 0.13 eV from measured ones on average, but the eight deeper than 0.1 eV were 0.3 off and the worst 1.2."}}, "run_times": {"this_property": ["Our DFT code, r²SCAN single point (26 atoms, 16 k-points): 12 s on 4 vCPUs (Intel Xeon).", "Our DFT code, HSE06 single point with band energies (26 atoms, 3×3×3 k-mesh, bands at 1 k-point): 44 s on 32 vCPUs (AMD EPYC).", "Our DFT code, r²SCAN single point with band energies (26 atoms, 3×3×3 k-mesh, bands at 4 k-points): 25 s on 4 vCPUs (Intel Xeon).", "Our DFT code, r²SCAN DFPT permittivity and Born charges with their ground state (26 atoms, 16 k-points): 5.1 min on 16 vCPUs (AMD EPYC).", "Our DFT code, r²SCAN DFPT Γ-point phonons with their ground state (26 atoms, 16 k-points): 27 min on 16 vCPUs (Intel Xeon).", "pydefect, finite-size charge corrections, 15 runs: 2 to 4 s each on 4 vCPUs (AMD EPYC), summing to 42 s.", "Its runs, timed or not, include those on the perfect crystal, and the semilocal search for the defect's structures."]}}